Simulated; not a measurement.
{"property": "migration barrier of a dopant or an impurity", "host": "Y2O3", "host_structure": "bixbyite", "guest": "Si", "defect": "interstitial Si", "charge": 4, "unpaired_electrons": 0, "choice_of_charge": "A rough first look in r²SCAN tried the charges +4, +2 and 0. This one was taken as the lowest of those over part of the gap. It needn't be the stable one at a given Fermi level.", "definition": "The highest point of the lowest path that was found on which the guest can travel without end in at least one direction, counted from the defect's lowest form (a form is a relaxed local minimum), at a fixed charge and spin. As for diffusion in equilibrium, the path needn't pass through that form, though a guest that starts there has to get out of it first. The guest may take a host atom's site while that atom stays beside it (within 3.3 Å for the lowest form, unless the path has a lower one, and about 4.7 Å on the way, or 0.3 Å more in the larger cell). It leaves out the energy to form the defect, and any trapping at others.", "method": "Plane-wave PAW DFT in our DFT code, on the host's r²SCAN lattice, with the supercell fixed and all atoms free. Forms were relaxed from many starts and joined by climbing-image elastic bands, in r²SCAN at 420 eV, in 80 sites with one mean-value k-point. The search then went on from its low forms and hops in 320 sites with the Γ point. In all it took 141 relaxations and 97 bands in r²SCAN. r²SCAN's barrier is from single points on the deciding structures, at 520 eV with one mean-value k-point. HSE06's adds to each of those the change from r²SCAN to HSE06 in the 80-site cell, where both relaxed the forms and the bands. HSE06 had no search of its own. The barrier has no spin polarisation. Single points at 420 eV, with the searches' k-points, then tested the lowest form and the highest saddle against r²SCAN's triplet and, if that lay under 2.5 eV above, against a start with opposite spins. Warnings about magnetism can come from those. A charged cell has a uniform background, and no correction, which would nearly cancel in a barrier. There is no zero-point, thermal, spin–orbit or added dispersion term.", "known_errors": "Against measured barriers of interstitials, r²SCAN missed 13 in covalent semiconductors, mostly silicon, by 0.11 eV on average (at worst 0.75 too low); 5 of H, Li and He in TiO₂, SnO₂ and In₂O₃ by 0.42 eV on average (at worst 1.15 too low); and 10 loosely measured ones, most in nitrides, by 0.43 eV on average (at worst 1.15 too low). HSE06 did about as well. None was of a halogen or in HfO₂, ZrO₂ or Al₂O₃, and a measured barrier can include trapping or be along a harder direction. The search can miss a lower form or path. A second one, with other random starts and twice the effort, moved 3 of 97 barriers by over 0.1 eV. VASP, on the same structures, came within 0.02 eV of 18 r²SCAN barriers of closed-shell defects in hosts with a gap, on average, and 0.11 at worst.", "migration_barrier_eV": {"r2SCAN": 2.96, "HSE06": 3.17}, "r2SCAN_barrier_is_for_travel": "in all three dimensions", "directions": {"about": "These are r²SCAN's as relaxed, and those by extent count from form A. Directions and planes are in the conventional cell, and stand for their equivalents, which together may span more dimensions than one path does. All but the lowest had a lighter search, and so are upper bounds.", "r2SCAN_barriers_by_extent_of_travel_eV": {"in all three dimensions": 2.96}}, "path": {"about": "Structures and energies here are r²SCAN's as relaxed, before the final single points, and energies count from form A. A letter stands for all of a form's copies by symmetry, and a hop may be taken either way. Up to five of the lowest forms are listed, with those on the path. Other atoms than those named may lie well off their sites.", "forms": {"A": {"r2SCAN_energy_eV": 0.0, "is": "Si between the sites. Nearest to the guest are 4 O at 1.63 Å."}, "B": {"r2SCAN_energy_eV": 1.22, "is": "Si between the sites. Nearest to the guest are 4 O at 1.63 to 1.65 Å."}, "C": {"r2SCAN_energy_eV": 1.33, "is": "Si between the sites. Nearest to the guest are 4 O at 1.63 to 1.65 Å."}, "D": {"r2SCAN_energy_eV": 1.55, "is": "Si between the sites. Nearest to the guest are 4 O at 1.62 to 1.66 Å."}, "E": {"r2SCAN_energy_eV": 1.72, "is": "Si 0.9 Å from a site of Y, with a displaced Y atom 3.0 Å from it. Nearest to the guest are 4 O at 1.63 to 1.67 Å."}}, "hops": [{"hop": 1, "between": ["B", "A"], "largest_moves": "Si by 1.6 Å and O by 1.1 Å", "r2SCAN_energies_along_it_eV": [1.22, 1.76, 2.96, 2.73, 1.73, 0.25, 0.0], "is_the_highest": true}, {"hop": 2, "between": ["B", "C"], "largest_moves": "Si by 1.3 Å and Y by 1.1 Å", "r2SCAN_energies_along_it_eV": [1.22, 1.54, 2.01, 1.54, 1.36, 1.33]}, {"hop": 3, "between": ["B", "C"], "largest_moves": "O by 1.3 Å, O by 1.1 Å and Si by 1.0 Å", "r2SCAN_energies_along_it_eV": [1.22, 1.52, 2.05, 1.98, 1.95, 1.52, 1.37, 1.36, 1.33]}], "a_sequence_of_hops_that_repeats": [1, 2, 3, 1], "at_the_highest_saddle": "Nearest to the guest are 3 O at 1.57 to 1.59 Å."}, "r2SCAN_as_relaxed_by_sites_in_the_supercell_eV": {"80": 3.0, "320": 2.96, "80, for the larger cell's form and saddle": 3.0}, "structures": {"about": "The cells are the host's r²SCAN ones. The atoms are those within 4.5 Å of the guest, in Å from it, as r²SCAN relaxed them. The saddle needn't lie beside the lowest form.", "space_group": "Ia-3 (206)", "conventional_cell_ang": [[10.609, 0.0, 0.0], [0.0, 10.609, 0.0], [0.0, 0.0, 10.609]], "supercell_ang": [[-10.609, 10.609, 10.609], [10.609, -10.609, 10.609], [10.609, 10.609, -10.609]], "lowest_form": ["Si 0.00 0.00 0.00", "O 0.90 -0.92 -0.99", "O -0.90 -0.92 0.99", "O -1.02 0.88 -0.93", "O 1.02 0.88 0.92", "O -1.43 1.95 1.57", "O 1.43 1.95 -1.57", "Y 0.00 2.89 0.00", "Y 0.00 -2.90 0.00", "Y 2.90 0.48 -0.42", "Y -2.90 0.48 0.42", "Y 0.13 0.55 -2.92", "Y -0.13 0.55 2.92", "O 1.31 -0.98 3.68", "O -1.31 -0.98 -3.68", "O 1.38 -3.42 1.64", "O -1.38 -3.42 -1.64", "O 3.81 -0.52 1.27", "O -3.81 -0.52 -1.27", "Y -2.36 -2.31 2.70", "Y 2.36 -2.31 -2.70", "O 1.51 -3.84 -1.29", "O -1.51 -3.84 1.29", "O 3.88 -1.04 -1.61", "O -3.88 -1.04 1.61", "O 1.57 -0.64 -4.00", "O -1.57 -0.64 4.00"], "highest_saddle": ["Si 0.00 0.00 0.00", "O -0.46 0.63 -1.37", "O -0.41 -1.42 0.55", "O 1.39 0.48 0.60", "O -2.67 0.63 0.54", "Y -2.42 -0.92 -1.11", "Y 0.84 -0.65 2.63", "Y 1.24 2.43 -0.89", "O -0.83 -1.98 -2.26", "O -0.82 0.77 3.04", "O -0.46 3.22 0.20", "O 2.28 0.87 -2.22", "Y 0.82 -0.64 -3.15", "O 2.04 -2.02 -1.79", "Y 0.47 -3.36 -0.86", "Y -1.85 2.40 1.87", "Y 3.53 -0.60 -0.87", "O -3.31 -2.22 0.34", "Y -1.93 -2.95 1.96", "O -0.48 -2.12 3.51", "O -3.42 0.54 -2.29", "O 2.42 3.33 0.67", "O 2.09 0.91 3.51", "Y 3.50 1.81 1.98", "O 2.47 -1.99 3.11", "Y -2.00 1.81 -3.59"]}, "warnings_in_any_run_including_those_set_aside": {"cutoff_below_recommended": "The cutoff of 420 eV is below the recommended 500 eV.", "lost_moment": "An atom or the cell lost its initial magnetic moment.", "changed_orbitals": "An atom's p, d or f electrons moved to other orbitals or atoms between two SCF runs.", "neb_end_point": "The last end point is at least 1.961 eV higher than another geometry on the same side of the energy maximum, so the barrier from this end point is underestimated."}, "run_times": ["a first look at one charge, with several r²SCAN relaxations side by side, in our DFT code (81 atoms): 329 s on 16 vCPUs (AMD EPYC).", "a stretch of the search, which is many r²SCAN relaxations and elastic bands, in our DFT code, 4 runs (81 to 321 atoms): 88 to 6,658 s each on 16 vCPUs (AMD EPYC).", "r²SCAN single point, in our DFT code, 2 runs (81 atoms): 20 to 21 s each on 16 vCPUs (AMD EPYC).", "r²SCAN single point, at the higher cutoff and on the finer mesh, in our DFT code, 3 runs (321 atoms): 148 to 183 s each on 16 vCPUs (AMD EPYC).", "relaxations in r²SCAN and then in HSE06, in our DFT code (81 atoms): 83 s on 16 vCPUs (AMD EPYC).", "elastic bands in r²SCAN and then in HSE06, with their ends' relaxations, in our DFT code, 2 runs (81 atoms): 314 to 339 s each on 16 vCPUs (AMD EPYC).", "HSE06 single point, in our DFT code (81 atoms): 58 s on 16 vCPUs (AMD EPYC).", "r²SCAN single points that test a closed shell against spin-polarised states, in our DFT code, 3 runs (81 to 321 atoms): 57 to 511 s each on 16 vCPUs (AMD EPYC)."]}